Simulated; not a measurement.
{"formula": "CoH4C6O3", "space_group": "P-1", "property": "refractive index and optical absorption", "method": {"name": "r²SCAN+rVV10 by independent particles, moved to HSE06's gap, without excitons, local fields, phonons or spin–orbit coupling", "program": "dft"}, "notes": ["The onsets rest on HSE06's gap, which is too narrow in such crystals, and leave out excitons, which lower a real edge and so take back much of that error, or reverse it. In our two tests, that gap lay 0.3 and 0.4 eV above the measured edge of absorption.", "Coordinates of k are in the reciprocal axes of the conventional cell.", "The remaining notes are on the crystal's structure and ground state.", "In a crystal of molecules, the gap in r²SCAN+rVV10 was typically 35 to 45% narrower than by G₀W₀ in our tests."], "caution": "Some of these results are doubtful; see the notes after them.", "values": {"refractive_index_at_long_wavelengths": 1.84, "electronic_permittivity": 3.37, "refractive_index_at_589_nm": 1.89, "refractive_index_at_589_nm_by_polarisation": {"nearly perpendicular to the bc plane": 1.85, "at 36° from b": 1.87, "at 34° from c": 1.94}, "birefringence_at_long_wavelengths": 0.066, "birefringence_at_589_nm": 0.091, "abbe_number": 21, "onset_of_direct_absorption_at_1_per_μm_eV": 4.26, "onset_above_band_gap_eV": 0.03, "onset_of_direct_absorption_at_10_per_μm_eV": 4.54, "direct_absorption_at_589_nm_per_μm": 0, "efficiency_of_an_ideal_solar_cell_0.5_μm_thick_by_direct_absorption_percent": 0.0}, "structure": {"cell": {"a": 6.437, "b": 6.473, "c": 7.994, "alpha": 88.74, "beta": 78.67, "gamma": 77.42}, "sites": [["Co", "2i", 0.1561, 0.2784, 0.2461], ["H", "2i", 0.1052, 0.6807, 0.1817], ["H", "2i", 0.1686, 0.3579, 0.7318], ["H", "2i", 0.3768, 0.3521, 0.4918], ["H", "2i", 0.4069, 0.5197, 0.3059], ["C", "2i", 0.0031, 0.5975, 0.27], ["C", "2i", 0.0697, 0.7974, 0.8051], ["C", "2i", 0.0744, 0.516, 0.4203], ["C", "2i", 0.246, 0.0533, 0.3594], ["C", "2i", 0.3031, 0.4378, 0.393], ["C", "2i", 0.3408, 0.2765, 0.0486], ["O", "2i", 0.2132, 0.8507, 0.8429], ["O", "2i", 0.3089, 0.9145, 0.4409], ["O", "2i", 0.4608, 0.2683, 0.921]], "relaxed_in": "r²SCAN+rVV10", "starting_structure": "a measured one from the Crystallography Open Database"}, "ground_state": {"method": "r²SCAN+rVV10", "program": "dft", "energy_above_hull_meV_per_atom": 313, "magnetic_order": "none"}, "notes_on_the_results": {"notes": ["The shift to HSE06's gap, of 1.24 eV, is probably set by d or f levels. It would then be false for the other transitions, and this spectrum far from the real one.", "Every transition is moved up by 1.24 eV, which makes the least direct gap 4.26 eV, as in HSE06. The band gap in HSE06 is 4.24 eV, and without phonons nothing is absorbed between the two.", "The transition across r²SCAN+rVV10's least direct gap, at the zone-boundary point k = (0.5, 0, 0), is weak: its Kane energy 2|p|²/m is 0.07 eV, as a mean over polarisations. The first transition at that point whose mean Kane energy is 1 eV or more lies 0.31 eV higher.", "Some polarisation reaches 1 per μm at 4.26 eV, and at 4.38 eV all of them do, a spread of 0.12 eV. The first polarisation lies at 40° from c and the last at 41° from b, 87° apart.", "Up to 11 eV, the mean ε₂, smoothed by 0.1 eV, has 6 peaks, of which the lowest in energy and the most prominent are 3.4 at 4.7 eV, 3.7 at 5.7 eV, 8.4 at 6.7 eV and 3.4 at 7.9 eV.", "If this gap lies between the filled and the empty d levels of Co, HSE06 may overstate it, since in pyrite it sets such levels over 1 eV farther apart than GW does (Zhang and Jiang, 2021, Front. Chem. 9, 747972). The onsets would then be too high, and the index too low.", "The remaining notes are on the crystal's structure and ground state.", "Its volume ends 8% smaller than in the measured structure from which it began. The calculation leaves out thermal and zero-point expansion."], "on_the_method": {"known_error": "In our test on pyrite, in which so large a shift was set by d levels, this method put the edge of absorption over 1 eV too high."}}, "run_times": {"this_property": ["HSE06 single point with band energies (28 atoms, 36 k-points, bands at 4 k-points): 19 s on 16 vCPUs (AMD EPYC).", "r²SCAN+rVV10 single point with independent-particle optics (28 atoms, 60 k-points, 30-point k-mesh for the optics, 147 bands, k·p interpolation between the k-points): 29 s on 16 vCPUs (AMD EPYC).", "r²SCAN+rVV10 single point with independent-particle optics (28 atoms, 60 k-points, 1 k-point for the optics, 52 empty bands): 17 s on 16 vCPUs (AMD EPYC).", "Together these used 17 vCPU-minutes."]}}